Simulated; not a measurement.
{"formula": "ZnInGaTe4", "space_group": "I-4", "property": "phonon spectrum", "method": {"name": "harmonic phonons by finite displacements in r²SCAN+rVV10", "program": "The DFT code for the forces and phonopy 4.13 for the interpolation, with our own scripts for the force constants and sums", "known_error": "In our tests of r²SCAN on insulators without moments, the highest optical frequency at Γ, without any longitudinal shift, was typically 1.3% from the measured one (91 crystals) and the entropy at 298 K 1.2% (62), with nine in ten within about 6 and 4%, but one soft polar mode was 30% too low."}, "notes": ["The force constants are from frozen waves at 4 distinct wavevectors, on a superlattice that is at least 12 Å across.", "The LO–TO splitting is from Born charges and ε∞ found by perturbation theory with r²SCAN.", "The optical frequencies at Γ are without the shift of the longitudinal modes.", "The sums over the modes are given whether or not the crystal survives to each temperature, and leave out anharmonicity and thermal expansion.", "An instability between the calculated wavevectors could be missed, as could a weak one to a uniform strain.", "The Debye temperature is that of a Debye spectrum with the same mean frequency, and can lie far from the usual one, which rests on the sound waves.", "The dispersion's lines are in the reciprocal axes of the conventional cell, and run from Γ up to the wave that doubles the primitive cell. A point with * is interpolated, which is least sure for the lowest branches, and can make a real mode imaginary. At ζ = 0 the longitudinal modes have their shift for that direction.", "Wavevectors q are in the reciprocal axes of the conventional cell.", "The values leave out spin–orbit coupling.", "The remaining notes are on the crystal's structure and ground state.", "The gap in r²SCAN+rVV10 is typically 20 to 30% too narrow, by our tests.", "With spin–orbit coupling a gap in r²SCAN+rVV10 is usually too narrow, so it needn't be nearer the real one than the gap without."], "values": {"has_imaginary_modes": false, "highest_frequency_cm-1": 222, "optical_frequencies_at_gamma_cm-1": [55, 55, 71, 74, 74, 85, 105, 129, 141, 160, 160, 163, 172, 172, 175, 195, 195, 211], "highest_longitudinal_frequency_at_gamma_cm-1": 222, "frequencies_at_zone_boundary_cm-1": {"q = (1/2, 1/2, 0)": [30, 39, 39, 46, 48, 53, 65, 78, 90, 118, 133, 136, 160, 162, 166, 173, 173, 180, 195, 202, 212], "q = (1/2, 0, 1/2)": [39, 47, 56, 57, 64, 66, 72, 77, 80, 105, 116, 130, 159, 165, 167, 169, 177, 180, 199, 202, 207], "q = (0, 0, 1)": [40, 40, 47, 47, 56, 66, 66, 66, 69, 105, 133, 138, 160, 160, 172, 172, 174, 174, 202, 202, 222]}, "dispersion_cm-1": {"(ζ, 0, 0)": {"ζ = 0": [0, 0, 0, 55, 55, 71, 73, 74, 85, 105, 129, 141, 160, 163, 165, 172, 175, 178, 195, 207, 211], "ζ = 1/4*": [26, 30, 39, 57, 63, 66, 68, 75, 83, 104, 124, 136, 160, 162, 167, 172, 175, 180, 197, 206, 207], "ζ = 1/2*": [42, 46, 46, 58, 69, 71, 71, 75, 78, 106, 116, 129, 159, 165, 167, 170, 177, 180, 200, 201, 206], "ζ = 3/4*": [43, 46, 50, 54, 58, 64, 67, 73, 75, 105, 127, 131, 162, 163, 169, 170, 176, 178, 201, 204, 213], "ζ = 1": [40, 40, 47, 47, 56, 66, 66, 66, 69, 105, 133, 138, 160, 160, 172, 172, 174, 174, 202, 202, 222]}, "(ζ, ζ, 0)": {"ζ = 0": [0, 0, 0, 55, 55, 71, 73, 74, 85, 105, 129, 141, 160, 163, 165, 172, 175, 178, 195, 207, 211], "ζ = 1/8*": [16, 21, 32, 55, 60, 67, 70, 74, 84, 105, 127, 138, 161, 162, 166, 173, 174, 180, 196, 207, 209], "ζ = 1/4*": [28, 40, 49, 52, 58, 64, 69, 72, 83, 107, 126, 136, 161, 162, 169, 171, 175, 180, 197, 204, 207], "ζ = 3/8*": [32, 43, 47, 49, 51, 55, 62, 78, 86, 114, 130, 136, 161, 163, 166, 172, 175, 179, 197, 202, 209], "ζ = 1/2": [30, 39, 39, 46, 48, 53, 65, 78, 90, 118, 133, 136, 160, 162, 166, 173, 173, 180, 195, 202, 212]}, "(0, 0, ζ)": {"ζ = 0": [0, 0, 0, 55, 55, 71, 73, 73, 89, 105, 129, 141, 160, 160, 169, 172, 172, 179, 195, 195, 222], "ζ = 1/4*": [13, 13, 21, 55, 55, 69, 72, 72, 87, 106, 130, 139, 160, 160, 170, 173, 173, 178, 196, 196, 222], "ζ = 1/2*": [25, 25, 40, 53, 53, 64, 69, 69, 80, 107, 133, 136, 160, 160, 170, 173, 173, 176, 198, 198, 222], "ζ = 3/4*": [35, 35, 49, 49, 55, 60, 67, 67, 74, 106, 134, 137, 160, 160, 171, 174, 174, 174, 201, 201, 222], "ζ = 1": [40, 40, 47, 47, 56, 66, 66, 66, 69, 105, 133, 138, 160, 160, 172, 172, 174, 174, 202, 202, 222]}}, "density_of_states": {"bin_width_cm-1": 20, "percent_of_modes": [0, 6, 17, 16, 4, 5, 9, 1, 27, 5, 10, 0]}, "mean_frequency_cm-1": 120, "mean_frequency_by_element_cm-1": {"Zn": 133, "In": 118, "Ga": 161, "Te": 107}, "debye_temperature_of_the_mean_frequency_K": 230, "widest_gap_cm-1": 18, "branch_groups": [{"branches": 9, "range_cm-1": [0, 97], "kinetic_energy_percent": {"Te": 65, "In": 15, "Zn": 10}}, {"branches": 3, "range_cm-1": [104, 141], "kinetic_energy_percent": {"Te": 94}}, {"branches": 6, "range_cm-1": [159, 180], "kinetic_energy_percent": {"Te": 42, "Zn": 32, "In": 25}}, {"branches": 3, "range_cm-1": [195, 222], "kinetic_energy_percent": {"Ga": 68, "Te": 27}}], "zero_point_energy_meV_per_atom": 22.3, "vibrational_free_energy_meV_per_atom": {"50 K": 21, "100 K": 14, "200 K": -14, "298 K": -53, "600 K": -217, "1000 K": -494}, "vibrational_entropy_J_per_K_mol_atoms": {"50 K": 7.8, "100 K": 18.5, "200 K": 33.4, "298 K": 42.9, "600 K": 60.0, "1000 K": 72.7}, "isochoric_heat_capacity_J_per_K_mol_atoms": {"50 K": 11.5, "100 K": 19.1, "200 K": 23.2, "298 K": 24.1, "600 K": 24.7, "1000 K": 24.9}, "isochoric_specific_heat_at_298_K_J_per_g_K": 0.222, "mean_on_site_force_constant_N_per_m": {"Zn": 78, "In": 119, "Ga": 124, "Te": 107}, "rms_displacement_along_one_axis_at_298_K_Å": {"Zn": 0.129, "In": 0.12, "Ga": 0.116, "Te": 0.113}, "rms_displacement_along_one_axis_at_0_K_Å": {"Zn": 0.051, "In": 0.043, "Ga": 0.046, "Te": 0.041}, "rms_displacement_by_axis_at_298_K_Å": {"Zn": {"c": 0.134, "perpendicular to c": 0.126}, "In": {"c": 0.114, "perpendicular to c": 0.123}, "Ga": {"c": 0.117, "perpendicular to c": 0.115}, "Te": {"c": 0.115, "perpendicular to c": 0.112}}}, "structure": {"cell": {"a": 6.017, "c": 12.229}, "sites": [["Zn", "2a", 0, 0, 0], ["In", "2c", 0, 0.5, 0.25], ["Ga", "2b", 0, 0, 0.5], ["Te", "8g", 0.2199, 0.2763, 0.6276]], "relaxed_in": "r²SCAN+rVV10", "starting_structure": "a calculated one, made by putting other elements into a structure from the Materials Project or the Crystallography Open Database and relaxing it with the learned potential PET-OMat"}, "ground_state": {"method": "r²SCAN+rVV10", "program": "dft", "energy_above_hull_meV_per_atom": 3, "magnetic_order": "none"}, "notes_on_the_results": {"notes": ["The zone's boundary is listed only where a wave doubles the cell. The softest mode there has 60% of its kinetic energy on Te and 24% on In."]}, "run_times": {"this_property": ["r²SCAN+rVV10 single point, 13 runs (7 atoms, 128 k-points): 16 to 26 s each on 4 vCPUs (AMD EPYC), summing to 5.3 min.", "r²SCAN+rVV10 single point, 38 runs (14 atoms, 64 k-points): 16 to 24 s each on 16 vCPUs (AMD EPYC), summing to 12 min.", "r²SCAN DFPT permittivity and Born charges with their ground state (7 atoms, 5×5×5 k-mesh, 8×8×8 k-mesh for the density and further k-points of its own for the field's response): 2.3 min on 4 vCPUs (AMD EPYC 9R45).", "phonopy, phonon spectrum and thermal properties from given force constants (7 atoms): 2 s on 4 vCPUs (AMD EPYC).", "phonopy, phonon density of states from given force constants (7 atoms): 2 s on 4 vCPUs (AMD EPYC).", "phonopy, phonon dispersion from given force constants (7 atoms): 1 s on 4 vCPUs (AMD EPYC).", "Together these used 3.6 vCPU-hours."]}}